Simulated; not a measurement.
{"formula": "KTaN2", "space_group": "I-42d", "property": "band gap", "method": {"name": "HSE06, without phonons or spin–orbit coupling, but for the values that name the coupling", "program": "dft", "known_error": "In our tests on 150 semiconductors to which it gave 1 to 4 eV, HSE06 missed the measured gap by 0.3 eV on average, and was up to about 1 eV too narrow in ionic ones."}, "notes": ["The change that spin–orbit coupling makes to the gap is from HSE06 made self-consistent with it."], "structure": {"cell": {"a": 5.835, "c": 8.633}, "sites": [["K", "4a", 0, 0, 0], ["Ta", "4b", 0, 0, 0.5], ["N", "8d", 0.386, 0.25, 0.125]], "relaxed_in": "r²SCAN", "starting_structure": "a calculated one from the Alexandria database"}, "values": {"band_gap_eV": 3.68, "gap_type": "direct", "valence_top_at": "Γ", "conduction_bottom_at": "Γ", "least_direct_gap_eV": 3.68, "band_gap_with_spin_orbit_eV": 3.66, "least_direct_gap_with_spin_orbit_eV": 3.66}, "measured": ["Measured on KTaN2 (Pbca): band gap 2.5 eV (powder, diffuse reflectance)."], "ground_state": {"method": "r²SCAN", "program": "dft", "energy_above_hull_meV_per_atom": 7, "band_gap_eV": 3.07, "band_gap_with_spin_orbit_eV": 3.05, "magnetic_order": "none"}, "notes_on_the_results": {"notes": ["The remaining notes are on the crystal's structure and ground state.", "The crystal lies 7 meV per atom above another structure of this formula, one from the Materials Project in space group Pbca."]}, "run_times": {"this_property": ["HSE06 single point with band energies (8 atoms, 75 k-points, bands at 4 k-points): 16 s on 16 vCPUs (Intel Xeon).", "HSE06 single point (8 atoms, 3×3×3 k-mesh): 9 s on 16 vCPUs (Intel Xeon).", "HSE06+SOC single point (8 atoms, 3×3×3 k-mesh): 39 s on 16 vCPUs (Intel Xeon).", "Together these used 17 vCPU-minutes."]}}